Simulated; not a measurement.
{"formula": "SrCaPdO3", "space_group": "C2/m", "property": "Bader charges", "method": {"name": "r²SCAN, with Bader's analysis of the density", "program": "our DFT code", "known_error": "In our tests on over 100 crystals, our DFT code's and VASP's mean charges of an element differed by 0.01 e in the median, and by about 0.3 e at most, in perchlorates, where our DFT code's match a calculation with all the electrons."}, "notes": ["Sites are numbered by element in the order of the structure's list, and are given only where an element's atoms differ by 0.05 e or more.", "A Bader charge is not an oxidation state: in a salt it's usually smaller, and in an alloy it also counts how the atoms share the space.", "Our own script averages the atoms' charges, and gives any maximum of the density on a bond between two like atoms of a non-metal or metalloid to those atoms."], "caution": "The crystal's structure or ground state is in some doubt; see the notes after the results.", "structure": {"cell": {"a": 12.986, "b": 3.939, "c": 6.856, "beta": 105.29}, "sites": [["Sr", "4i", 0.1477, 0, 0.0756], ["Ca", "4i", 0.1486, 0, 0.5724], ["Pd", "4i", 0.4981, 0, 0.7473], ["O", "4i", 0.0001, 0, 0.2794], ["O", "4i", 0.3344, 0, 0.6604], ["O", "4i", 0.3396, 0, 0.1766]], "relaxed_in": "r²SCAN", "starting_structure": "a calculated one from the Alexandria database"}, "values": {"mean_charges_e": {"Sr": 1.55, "Ca": 1.57, "Pd": 0.73, "O": -1.28}, "charges_of_unlike_sites_e": {"O1": -1.21, "O2": -1.33, "O3": -1.32}, "mean_basin_volumes_Å3": {"Sr": 16.0, "Ca": 11.9, "Pd": 15.9, "O": 13.6}}, "ground_state": {"method": "r²SCAN", "program": "our DFT code", "energy_above_hull_meV_per_atom": 33, "magnetic_order": "none"}, "notes_on_the_results": {"notes": ["The remaining notes are on the crystal's structure and ground state.", "In our tests on compounds of Rh, Ir, Pd, Pt or Au with oxygen or a halogen, so narrow a gap in r²SCAN was typically 45 to 65% narrower than HSE06's, which may itself be too wide."]}, "run_times": {"this_property": ["Our DFT code, r²SCAN single point with Bader charges (12 atoms, 240 k-points): 26 s on 4 vCPUs (AMD EPYC)."]}}